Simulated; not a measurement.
{"formula": "CaPbCr2O8", "space_group": "P-3m1", "property": "effective masses", "method": {"name": "r²SCAN without spin–orbit coupling or phonons, as the bare bands' conductivity masses, averaged over each edge's carriers at 300 K", "program": "The DFT code and BoltzTraP2 26.3.1", "known_error": "Without spin–orbit coupling, masses in compounds of Tl, Pb, Bi, Po or At can be far off, and in our tests on two lead chalcogenides were about four times the measured ones or more."}, "notes": ["A carrier's mass is the harmonic mean over directions.", "The distance to the next band is the least at one k-point, among the states within 0.1 eV of the edge.", "Spin–orbit coupling on its heavy atoms can change the masses markedly.", "The remaining notes are on the crystal's structure and ground state.", "In a chromate or an alkali metal's vanadate, the gap in r²SCAN can be too wide, as four were by 15 to 23% in our tests.", "With spin–orbit coupling a gap in r²SCAN is usually too narrow, so it needn't be nearer the real one than the gap without."], "structure": {"cell": {"a": 5.631, "c": 7.167}, "sites": [["Ca", "1a", 0, 0, 0], ["Pb", "1b", 0, 0, 0.5], ["Cr", "2d", "1/3", "2/3", 0.2973], ["O", "2d", "1/3", "2/3", 0.521], ["O", "6i", 0.1725, 0.8275, 0.2242]], "relaxed_in": "r²SCAN", "starting_structure": "a calculated one from the Alexandria database"}, "values": {"electron_mass_mₑ": 1.8, "electron_masses_by_direction_mₑ": {"in the ab plane": 1.3, "along c": 8.7}, "electron_density_of_states_mass_mₑ": 3.3, "effective_density_of_conduction_states_at_300_K_per_cm3": 1.5e+20, "conduction_bottom_at": "A", "distance_to_the_next_conduction_band_eV": 0.0, "hole_mass_mₑ": 2.8, "hole_masses_by_direction_mₑ": {"in the ab plane": 4.0, "along c": 1.7}, "hole_density_of_states_mass_mₑ": 4.2, "effective_density_of_valence_states_at_300_K_per_cm3": 2.1e+20, "valence_top_at": "H", "distance_to_the_next_valence_band_eV": 0.37}, "ground_state": {"method": "r²SCAN", "program": "dft", "energy_above_hull_meV_per_atom": 55, "magnetic_order": "none"}, "notes_on_the_results": {"notes": ["Two bands meet at the conduction bottom, to within 5 meV."]}, "run_times": {"this_property": ["r²SCAN single point with band energies (12 atoms, 4×4×4 k-mesh, bands at 38 k-points): 18 s on 4 vCPUs (Intel Xeon).", "r²SCAN single point with band energies, 4 runs (12 atoms, 4×4×4 k-mesh): from 9 s (bands at 104 k-points) to 33 s (bands at 320 k-points) on 16 vCPUs (Intel Xeon), summing to 75 s.", "BoltzTraP2, band interpolation and Boltzmann transport (12 atoms, 7 bands, 308 irreducible k-points): 5 s on 4 vCPUs (Intel Xeon).", "Together these used 22 vCPU-minutes."]}}